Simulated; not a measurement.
{"formula": "Ti5Co4In", "space_group": "P4/mmm", "property": "orbital make-up of the electronic states", "method": {"name": "r²SCAN, with Löwdin's projections of the states", "program": "our DFT code", "known_error": "In our tests on 61 crystals, our DFT code and VASP agreed within 0.05 eV on a centre and 1 point on a share nine times in ten, but another choice of orbitals often changes a share by 10 to 60% of itself, and typically moves a centre by 0.1 eV, or by 0.3 for an early metal's d and 0.7 for a metal's p."}, "notes": ["Our DFT code projects the states on free atoms' orbitals, made orthogonal by Löwdin's method, and our own script averages over energy, so counts and shares are approximate.", "A shell's centre is the mean energy of the middle 80% of its filled states, over all its element's atoms, and its marks are the means around their 10% and 90% points. Its count includes its share of the bonds, so a formally empty shell has one too.", "Energies are from the Fermi level, and states are counted down to −12 eV, or −17 for Ti 3d, In 5s and In 5p. A shell may have gaps between its marks, so its centre is a mean and needn't be a level. Weight in a distant band can pull a mark far out, and the centre too.", "Densities of states are of both spins, and are converged to about 5%, except beside narrow peaks and in dips. Those at the Fermi level are averaged over about 0.1 eV, so beside a steep edge they take in its tail.", "The rest of the states lies in shells that aren't named, such as most elements' outer s, or in no orbital, as between the atoms. Most metals' empty p shells aren't projected on, so their neighbours' counts and shares take in part of that weight.", "These states are calculated without spin–orbit coupling, which would split In 5p.", "The remaining notes are on the crystal's structure and ground state.", "r²SCAN puts the magnetic metals Cr, Fe and Co too low in energy beside many of their compounds, so one that has been made can seem unstable, most of all where that element is among its competing phases.", "r²SCAN can give a metal moments that are too large, or that the real one lacks, and can choose the wrong order."], "caution": "The crystal's structure or ground state is in some doubt; see the notes after the results.", "values": {"filled_shells": {"Ti 3d": {"electrons_per_atom": 2.9, "centre_eV": -2.1, "lower_mark_eV": -4.2, "upper_mark_eV": -0.3}, "Co 3d": {"electrons_per_atom": 7.8, "centre_eV": -2.64, "lower_mark_eV": -4.0, "upper_mark_eV": -1.4}, "In 5s": {"electrons_per_atom": 1.1, "centre_eV": -6.21, "lower_mark_eV": -9.0, "upper_mark_eV": -2.7}, "In 5p": {"electrons_per_atom": 2.5, "centre_eV": -3.09, "lower_mark_eV": -7.1, "upper_mark_eV": -0.8}}, "states_at_the_fermi_level_per_eV_per_atom": 0.56, "mean_states_per_eV_per_atom_in_ranges_from_the_fermi_level": {"−1.5 to 0 eV": 0.7, "−0.3 to 0 eV": 0.63, "0 to 0.3 eV": 0.73, "0 to 1.5 eV": 1.25}, "shares_at_the_fermi_level_percent": {"Ti 3d": 72, "Co 3d": 14, "In 5p": 3, "the rest": 10}, "states_at_the_fermi_level_per_eV_per_atom_of_its_element": {"Ti 3d": 0.81, "Co 3d": 0.2, "In 5s": 0.011, "In 5p": 0.18}}, "structure": {"cell": {"a": 2.973, "c": 16.426}, "sites": [["Ti", "1a", 0, 0, 0], ["Ti", "2g", 0, 0, 0.1827], ["Ti", "2g", 0, 0, 0.3661], ["Co", "2h", 0.5, 0.5, 0.0912], ["Co", "2h", 0.5, 0.5, 0.2719], ["In", "1d", 0.5, 0.5, 0.5]], "relaxed_in": "r²SCAN", "starting_structure": "a calculated one from the Alexandria database"}, "ground_state": {"method": "r²SCAN", "program": "our DFT code", "energy_above_hull_meV_per_atom": 28, "magnetic_order": "ferromagnetic", "kind_of_order_is_decided_in_this_method": false}, "notes_on_the_results": {"notes": ["Within 1.5 eV of the Fermi level the density of states, per eV and atom and averaged over about 0.1 eV, is highest (2.43) at +1.20 eV. Within 1.5 eV of the Fermi level it is lowest (0.41) at −0.95 eV.", "The remaining notes are on the crystal's structure and ground state.", "The magnetic order is undecided, since the lowest states are too close to rank with confidence."]}, "run_times": {"this_property": ["Our DFT code, r²SCAN single point with density of states (10 atoms, 432 k-points, 1,936-point k-mesh for the density of states, spin-polarised): 45 s on 16 vCPUs (AMD EPYC)."]}}